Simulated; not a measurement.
{"formula": "Au2SbTe2", "space_group": "P-3m1", "property": "Mössbauer parameters", "of": {"nucleus": "197Au"}, "method": {"name": "r²SCAN+rVV10", "program": "dft", "known_error": "Those of linear gold(I) were 11 to 38% too small, and those of square-planar gold(III) up to 1.9 mm/s off, most of all where the measured one is near zero."}, "notes": ["Spin–orbit coupling is left out, which can move the gradients at and beside Au, Sb and Te. In our tests it moved some heavy elements' by next to nothing, and Bi's in Bi₂Se₃ by over half."], "structure": {"cell": {"a": 4.055, "c": 8.925}, "sites": [["Au", "2d", "1/3", "2/3", 0.1854], ["Sb", "1a", 0, 0, 0], ["Te", "2d", "1/3", "2/3", 0.6508]], "relaxed_in": "r²SCAN+rVV10", "starting_structure": "a calculated one from the Alexandria database"}, "values": {"sites": {"Au": {"isomer_shift_mm_per_s": null, "quadrupole_splitting_mm_per_s": 0.64, "Vzz_1e21_V_per_m2": 6.06, "asymmetry": 0, "Vzz_axis": "along c"}}}, "ground_state": {"method": "r²SCAN+rVV10", "program": "dft", "energy_above_hull_meV_per_atom": 109, "magnetic_order": "none"}, "notes_on_the_results": {"notes": ["The parameters are for atoms at rest. Velocities are for the γ ray of 77.3 keV. The splitting has the sign of eQVzz, for the ground level's tabulated quadrupole moment Q of +547 mb (Stone, IAEA, INDC(NDS)-0833, 2021).", "At Au the isomer shift comes out as +2.40 mm/s.", "By Löwdin's projections in the DFT code, Au's d orbitals hold 9.58 electrons, and dxy + dx²−y² − (dxz + dyz)/2 − dz² is −0.02, with z along the axis of Vzz. These counts move charge from anions to cations, so they compare only between sites with like neighbours, and to about 0.03 electron. A positive imbalance makes Vzz more positive, but uneven p orbitals, which aren't counted, often outweigh it.", "The isomer shift is against a source in Pt, from the density at the nucleus by a straight line that is fitted to the measured shifts of 12 sites. It misses those by nearly a fifth of their range, so the shift isn't given as a value."]}, "run_times": {"this_property": ["r²SCAN+rVV10 single point with electric field gradients (5 atoms, 3,600 k-points): 65 s on 4 vCPUs (Intel Xeon).", "r²SCAN+rVV10 single point with electric field gradients on a coarser k-mesh as a check (5 atoms, 1,701 k-points): 50 s on 4 vCPUs (Intel Xeon).", "r²SCAN+rVV10 single point (5 atoms, 882 k-points): 26 s on 4 vCPUs (Intel Xeon).", "Together these used 9.4 vCPU-minutes."]}}